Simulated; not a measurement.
{"formula": "NaLiVBr6", "space_group": "C2", "property": "effective masses", "method": {"name": "r²SCAN+U+rVV10 without spin–orbit coupling or phonons, as the bare bands' conductivity masses, averaged over each edge's carriers at 300 K", "program": "The DFT code and BoltzTraP2 26.3.1", "known_error": "We have no test on magnets, whose masses depend strongly on the functional and the U."}, "notes": ["A carrier's mass is the harmonic mean over directions.", "The distance to the next band is the least at one k-point, among the states within 0.1 eV of the edge.", "A density-of-states mass is that of one band with both spins which would hold as many carriers.", "The moments are held in their order, which a real crystal may have lost at 300 K. Another order, even of nearly the same energy, can halve or double a heavy mass.", "These masses can depend strongly on the U, and with the same U two codes differed by a quarter in one of our tests. Real carriers in such a crystal may hop as small polarons, which are left out.", "Coordinates of k are in the reciprocal axes of the conventional cell.", "The remaining notes are on the crystal's structure and ground state.", "The crystal's structure is within 0.1 Å of space group P312.", "In our tests on five chlorides and bromides, the gap in r²SCAN with a U was up to 1.5 eV too narrow.", "r²SCAN+U+rVV10 can choose the wrong magnetic order, or give one to a crystal that really has none.", "A U can give moments to a compound with one d electron that really has none, as it does the metal SrVO₃, and VO₂, whose ions really pair.", "With a U, an order of the d orbitals can distort a crystal far more than it really does."], "caution": "Some of these results are doubtful; see the notes after them.", "structure": {"cell": {"a": 6.639, "b": 11.47, "c": 6.242, "beta": 90.42}, "sites": [["Na", "2a", 0, 0, 0], ["Li", "2b", 0, 0.668, 0.5], ["V", "2b", 0, 0.3332, 0.5], ["Br", "4c", 0.14, 0.4916, 0.7311], ["Br", "4c", 0.1652, 0.1873, 0.7317], ["Br", "4c", 0.193, 0.827, 0.7296]], "relaxed_in": "r²SCAN+U+rVV10 (U = 1 eV on V)", "starting_structure": "a calculated one from the Alexandria database"}, "values": {"electron_mass_mₑ": 2.5, "electron_masses_by_direction_mₑ": {"at 9° from c": 1.9, "at 9° from the normal to the bc plane": 2.9, "along b": 3.0}, "electron_density_of_states_mass_mₑ": 1.7, "effective_density_of_conduction_states_at_300_K_per_cm3": 5.4e+19, "conduction_bottom_at": "Γ", "distance_to_the_next_conduction_band_of_its_spin_eV": 0.02, "distance_to_the_conduction_bottom_of_the_other_spin_eV": 1.09, "hole_mass_mₑ": 2.0, "hole_masses_by_direction_mₑ": {"along c": 1.5, "along b": 1.9, "normal to the bc plane": 3.2}, "hole_density_of_states_mass_mₑ": 1.2, "effective_density_of_valence_states_at_300_K_per_cm3": 3.4e+19, "valence_top_at": "zone-boundary point k = (0, 1, 0)", "distance_to_the_next_valence_band_of_its_spin_eV": 0.21, "distance_to_the_valence_top_of_the_other_spin_eV": 0.29}, "ground_state": {"method": "r²SCAN+U+rVV10", "program": "dft", "energy_above_hull_meV_per_atom": 59, "magnetic_order": "ferromagnetic", "kind_of_order_is_decided_in_this_method": false}, "notes_on_the_results": {"notes": ["The gap of these bands, 0.45 eV, is well under HSE06's, 1.47, but HSE06 can overstate the gaps of such compounds, so either may be the nearer.", "The real crystal may be a metal, without these band edges.", "The remaining notes are on the crystal's structure and ground state.", "The crystal's relaxation began in space group P312 with 9 atoms in the primitive cell, and didn't keep that symmetry.", "The magnetic order is undecided, since the lowest states are too close to rank with confidence.", "The gap depends on the order: in r²SCAN+U+rVV10 and on the same k-points, another state, with opposed spins and no net moment, has a gap that is 0.23 eV wider."]}, "run_times": {"this_property": ["r²SCAN+U+rVV10 single point with band energies, 5 runs (9 atoms, 192 k-points, spin-polarised): from 20 s (bands at 72 k-points) to 61 s (bands at 320 k-points) on 16 vCPUs (Intel Xeon), summing to 3.1 min.", "BoltzTraP2, band interpolation and Boltzmann transport (9 atoms, 8 bands, 586 irreducible k-points): 7 s on 4 vCPUs (AMD EPYC).", "Together these used 51 vCPU-minutes."]}}